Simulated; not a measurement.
{"what": "The passage of one O atom through monolayer 1H-MoS₂ with one S vacancy in the upper face.", "series": ["Non-metal atoms through monolayer 1H-MoS₂ with one S vacancy in the upper face (the atom changes)", "O atoms through openings in monolayer 1H-MoS₂ (the opening changes)", "O atoms through sheets with one chalcogen vacancy in the upper face (the sheet changes)"], "method": "Plane-wave PAW DFT in VASP 6.6.1, with Gaussian smearing of 0.01 eV, and a correction of the energy for the cell's dipole. Structures, and every value that names no other method, are from r²SCAN+rVV10 on Γ alone, at its own lattice constant. Structures, paths and vibrations are on quicker settings (450 eV, coarser grids and softer datasets), and the values under energies are single points at 500 eV. At each minimum and top the next lower total moment was tried too. So was the next higher, if the free guest and the empty sheet have that much, if moments were opposed, or if the gap for turning a spin was under 1.2 eV. Where a low-lying state had two or more unpaired electrons on separate atoms, one start with those opposed was tried as well. The values of HSE06+D3(BJ), rev-vdW-DF2, RPBE+D3(0) are single points at those structures, from r²SCAN+rVV10's lowest spin state and any of another total within 0.4 eV, and not their own minima or saddles. D3 is added by the library dftd3, with no three-body term. Each value under energies includes the change that r²SCAN+rVV10 gave on a shifted 2×2 k-mesh. The periodic cell is neutral, with one guest, and the sheet free-standing, with no substrate or field. Spin is collinear, with no spin–orbit coupling. Energies are static, with no zero-point or thermal terms, except where they say so.", "search": "The learned potential PET-MAD-S 1.6 proposed the structures: it dropped the atom on up to ten spots of each face (or of one, where they're alike) and put it at 16 random places in the sheet, all within 2.4 Å of the defect's middle, and relaxed 12 ways through, of which 1 had its minima relaxed in DFT. The minima and tops given here were then relaxed in r²SCAN+rVV10, with every atom free and the cell fixed, by our own optimiser. A hop's images were roughly relaxed across it, each with a spring to its proposed place, and its saddle was then converged with no spring. A saddle's order was tested only in the guest's own vibrations. The atom was also dropped into the widest channel in r²SCAN+rVV10 itself, and straight over the potential's best landing if that lay within the sheet and no other drop had reached it. The path is the lowest over all those hops, which may be joined through copies by symmetry. Hops that looked far lower than the highest weren't climbed. No path was tried on which the atom stays behind in place of one of the sheet's, or carries one away, so a lower route may exist.", "lab_check": "This kind missed its only measured barrier: r²SCAN+rVV10 gives 4.2 eV for H through flat graphene, four times the 1.0 eV that one lab infers for it (Sun et al., arXiv:1912.09220), perhaps of another process. H's binding to graphene is within 3% of a value inferred from its lifetime on graphite, and Si's bond in graphene's vacancy within 4% of its imaged length. Six of seven observed sites or moments are right. The exception is H on h-BN, which is seen on B in a thin film, and here rests unbonded. Nothing is checked for the chalcogenides, or for a barrier at a defect.", "known_errors": "The search can miss a lower path or minimum. Two random cases that were searched again, harder and from another seed, gave the same within 1 meV, which is too few to say how often. The cell's size is still untested for atoms. The other functionals are at the main one's lattice constant, so part of their spread is strain. In graphene and h-BN, RPBE gains about 0.8 eV for each Å by which the sheet's bonds lengthen in all, which can be most of a low barrier, and rev-vdW-DF2 a third of that. ", "definitions": "A minimum counts if the guest has pulled none of the sheet's atoms from its place and lies within 3.2 Å of the defect's axis, or else only where no other was found. A landing is the lowest such one that an atom dropped from that side relaxed into, which can lie within the sheet, or any lower one on the paths at over 2.1 Å from the middle on that side, if the way from there has the same top. A barrier is the path's top over that landing, so it leaves out the energy to get away again afterwards. The binding energy is the free atom's and the empty sheet's, less that of the deepest minimum that counts, which needn't lie on the path. A height is over the sheet's middle plane, as that lies about the atom.", "doubts": ["Some of these results are doubtful; see the notes after them."], "empty_sheet": {"cell": "Mo27S53", "lattice_constant_A": 3.176, "faces_are_alike": false, "widest_straight_channel_radius_to_the_nuclei_A": 1.77, "cell_moment_muB": 0, "gap_between_the_cells_levels_at_Γ_eV": {"r²SCAN+rVV10": 1.26, "HSE06+D3(BJ)": 1.72}, "about": "It was relaxed from the lowest form that an earlier search, in our DFT code, had found from starts near the plain cut. One whose atoms have hopped to other sites could be lower.", "largest_move_as_the_opening_relaxed_A": 0.1}, "free_atom_moment_muB": {"r²SCAN+rVV10": 2.0, "HSE06+D3(BJ)": 2.0, "rev-vdW-DF2": 2.0, "RPBE+D3(0)": 2.0}, "outcome": "In r²SCAN+rVV10 the cell's moment is 0 μB at the upper landing and 2 at the top, so the barrier assumes that the spin changes freely on the way.", "energies": {"barrier_from_above_eV": {"r²SCAN+rVV10": 6.38, "HSE06+D3(BJ)": 6.39, "rev-vdW-DF2": 6.18, "RPBE+D3(0)": 6.14}, "barrier_from_below_eV": {"r²SCAN+rVV10": 2.77, "HSE06+D3(BJ)": 2.92, "rev-vdW-DF2": 2.63, "RPBE+D3(0)": 2.95}, "binding_energy_eV": {"r²SCAN+rVV10": 7.11, "HSE06+D3(BJ)": 6.82, "rev-vdW-DF2": 7.29, "RPBE+D3(0)": 6.7}, "top_over_the_free_atom_eV": {"r²SCAN+rVV10": -0.73, "HSE06+D3(BJ)": -0.42, "rev-vdW-DF2": -1.1, "RPBE+D3(0)": -0.56}, "deepest_minimum_over_half_a_molecule_of_O₂_eV": {"r²SCAN+rVV10": -4.31, "HSE06+D3(BJ)": -4.14, "rev-vdW-DF2": -4.22, "RPBE+D3(0)": -3.82}, "top_over_half_a_molecule_of_O₂_eV": {"r²SCAN+rVV10": 2.07, "HSE06+D3(BJ)": 2.26, "rev-vdW-DF2": 1.96, "RPBE+D3(0)": 2.32}, "deepest_minimum_over_an_adatom_on_the_perfect_sheet_eV": {"r²SCAN+rVV10": -3.73, "HSE06+D3(BJ)": -3.61, "rev-vdW-DF2": -3.66, "RPBE+D3(0)": -3.29}, "top_over_an_adatom_on_the_perfect_sheet_eV": {"r²SCAN+rVV10": 2.65, "HSE06+D3(BJ)": 2.78, "rev-vdW-DF2": 2.52, "RPBE+D3(0)": 2.84}}, "agreement": {"barrier_from_above": "The 4 functionals span 0.25 eV (4% of r²SCAN+rVV10's value), and agree on the sign.", "binding_energy": "The 4 functionals span 0.59 eV (8% of r²SCAN+rVV10's value), and agree on the sign.", "top_over_the_free_atom": "The 4 functionals span 0.68 eV (93% of r²SCAN+rVV10's value), and agree on the sign."}, "the_guest's_vibrations_per_cm": {"about": "Harmonic, and negative where imaginary. The sheet is held still, so the top's lowest, which is taken as the one along the path, can be real. Those under about 100, or 200 for H, are within the noise.", "at_the_landing_from_above": [475, 481, 531], "at_the_top": [188, 528, 695]}, "what_zero_point_energy_would_add_to_the_barrier_eV": -0.02, "rates": {"about": "Passages a second of an atom at the upper landing, by harmonic transition-state theory with no tunnelling: the prefactor times exp(−barrier/kT). The prefactor has only the guest's own vibrations and zero-point energy, with the sheet held still and soft or imaginary modes taken as at least 50 cm⁻¹, so it's rough, by a factor of ten or more. It leaves out getting away on the far side, and the atom's leaving, pairing or etching the sheet by easier ways.", "at_25_C": {"log10_of_the_prefactor_per_s": 13.0, "log10_of_the_rate_per_s": {"r²SCAN+rVV10": -94.8, "HSE06+D3(BJ)": -95.0, "rev-vdW-DF2": -91.5, "RPBE+D3(0)": -90.8}, "spread_in_decades": 4.2}, "at_400_C": {"log10_of_the_prefactor_per_s": 13.0, "log10_of_the_rate_per_s": {"r²SCAN+rVV10": -34.8, "HSE06+D3(BJ)": -34.8, "rev-vdW-DF2": -33.3, "RPBE+D3(0)": -33.0}, "spread_in_decades": 1.9}}, "landing_from_above": {"height_A": 1.04, "nearest_neighbours_A": {"Mo": [2.07, 2.07, 2.07]}, "moment_in_the_guest's_paw_sphere_muB": 0.0, "guest_bader_charge_e": -1.04, "largest_move_of_a_sheet_atom_A": 0.07, "cell_moment_muB": 0, "gap_between_the_cells_levels_at_Γ_eV": {"r²SCAN+rVV10": 1.68, "HSE06+D3(BJ)": 2.12}}, "landing_from_below": {"height_A": -2.94, "nearest_neighbours_A": {"S": [1.47]}, "moment_in_the_guest's_paw_sphere_muB": 0.0, "guest_bader_charge_e": -1.18, "largest_move_of_a_sheet_atom_A": 0.16, "cell_moment_muB": 0, "gap_between_the_cells_levels_at_Γ_eV": {"r²SCAN+rVV10": 1.24, "HSE06+D3(BJ)": 1.7}}, "top_of_the_path": {"height_A": -1.24, "nearest_neighbours_A": {"S": [1.67], "Mo": [2.05, 2.05]}, "moment_in_the_guest's_paw_sphere_muB": 0.19, "guest_bader_charge_e": -1.17, "largest_move_of_a_sheet_atom_A": 1.12, "sheet_bonds_opened": ["Mo–S from 2.37 to 3.38 Å", "Mo–S from 2.37 to 3.39 Å"], "cell_moment_muB": {"r²SCAN+rVV10": 2.0, "HSE06+D3(BJ)": 2.0, "rev-vdW-DF2": 2.0, "RPBE+D3(0)": 2.0}, "gap_between_the_cells_levels_at_Γ_eV": {"r²SCAN+rVV10": 0.49, "HSE06+D3(BJ)": 1.01}, "energy_of_deforming_the_sheet_alone_eV": 3.97}, "path": {"about": "From above to below, in r²SCAN+rVV10 on the quicker settings and the coarser mesh. Energies count from the landing from above, and the images' include the smearing's entropy. Images are only roughly relaxed, on springs, and can lie a few per cent over a saddle. Of two humps in a hop that mirror each other only one was climbed.", "steps": [{"minimum_eV": 0.0, "height_A": 1.04, "nearest_neighbours_A": {"Mo": [2.07, 2.07, 2.07]}}, {"hop": "climbed", "top_eV": 6.18, "images_height_A": [1.04, 0.78, 0.43, -0.07, -0.59, -0.74, -1.2, -1.26], "images_eV": [0.0, 1.11, 3.44, 5.21, 5.9, 6.18, 5.54, 5.07], "images_cell_moment_muB": [0.0, 0.0, 0.0, 0.0, 0.0, 0.0, 0.0, 0.0]}, {"minimum_eV": 5.07, "height_A": -1.26, "nearest_neighbours_A": {"S": [1.72], "Mo": [2.13, 2.13, 2.13]}}, {"hop": "climbed", "top_eV": 6.22, "images_height_A": [-1.26, -1.26, -1.24, -1.43, -1.64, -1.7, -1.96, -2.14, -2.35, -2.66, -2.88, -2.94], "images_eV": [5.07, 5.57, 6.22, 5.87, 5.63, 5.75, 5.45, 5.1, 5.68, 5.13, 3.74, 3.48], "images_cell_moment_muB": [0.0, 0.0, 2.0, 0.0, 0.0, 0.0, 0.0, 0.0, 2.0, 0.0, 0.0, 0.0], "its_dips_relaxed": [{"minimum_eV": 5.61, "height_A": -1.63, "nearest_neighbours_A": {"S": [1.65], "Mo": [2.13, 2.13]}}, {"minimum_eV": 5.09, "height_A": -2.13, "nearest_neighbours_A": {"S": [1.56], "Mo": [2.15]}}]}, {"minimum_eV": 3.48, "height_A": -2.94, "nearest_neighbours_A": {"S": [1.47]}}], "crosses_this_far_from_the_axis_A": 0.0}, "structures": {"about": "Cartesian positions in Å, from r²SCAN+rVV10, of the guest and then of 24 of the sheet's atoms about its way.", "cell": [[14.29, 8.25, 0.0], [-14.29, 8.25, 0.0], [0.0, 0.0, 17.0]], "empty": ["Mo 3.14 -1.81 -0.03", "Mo 1.53 0.89 -0.08", "S 3.08 0.00 1.52", "S 3.17 0.02 -1.60", "Mo 4.74 0.92 0.00", "Mo -1.53 0.89 -0.08", "S 0.00 0.00 -1.66", "S -1.54 2.67 1.52", "S -1.60 2.73 -1.60", "Mo 0.00 3.63 -0.03", "S 1.54 2.67 1.52", "S 1.60 2.73 -1.60", "Mo 3.17 3.65 0.00", "Mo -1.58 -4.57 0.00", "Mo -3.14 -1.81 -0.03", "S -1.54 -2.67 1.52", "S -1.56 -2.75 -1.60", "Mo 1.58 -4.57 0.00", "Mo 0.00 -1.77 -0.08", "S 1.54 -2.67 1.52", "S 1.56 -2.75 -1.60", "Mo -4.74 0.92 0.00", "S -3.08 0.00 1.52", "S -3.17 0.02 -1.60"], "landing_from_above": ["O 0.00 0.00 1.01", "Mo 3.16 -1.82 -0.02", "Mo 1.52 0.88 -0.08", "S 3.10 0.01 1.53", "S 3.17 0.01 -1.58", "Mo 4.75 0.92 0.00", "Mo -1.52 0.88 -0.08", "S 0.00 0.00 -1.73", "S -1.56 2.68 1.53", "S -1.60 2.74 -1.59", "Mo 0.00 3.65 -0.02", "S 1.56 2.68 1.53", "S 1.60 2.74 -1.58", "Mo 3.17 3.65 0.00", "Mo -1.58 -4.57 0.00", "Mo -3.16 -1.82 -0.02", "S -1.55 -2.69 1.53", "S -1.58 -2.76 -1.59", "Mo 1.58 -4.57 0.00", "Mo 0.00 -1.76 -0.08", "S 1.55 -2.69 1.53", "S 1.58 -2.76 -1.58", "Mo -4.75 0.92 0.00", "S -3.10 0.01 1.53", "S -3.17 0.01 -1.59"], "landing_from_below": ["O 0.00 0.00 -2.98", "Mo 3.14 -1.81 -0.03", "Mo 1.57 0.91 -0.05", "S 3.11 -0.01 1.54", "S 3.17 0.02 -1.59", "Mo 4.75 0.91 0.00", "Mo -1.57 0.91 -0.05", "S 0.00 0.00 -1.50", "S -1.55 2.70 1.54", "S -1.60 2.73 -1.59", "Mo 0.00 3.63 -0.03", "S 1.55 2.70 1.54", "S 1.60 2.73 -1.59", "Mo 3.17 3.66 0.00", "Mo -1.58 -4.57 0.00", "Mo -3.14 -1.81 -0.03", "S -1.56 -2.69 1.54", "S -1.56 -2.75 -1.59", "Mo 1.58 -4.57 0.00", "Mo 0.00 -1.81 -0.05", "S 1.56 -2.69 1.54", "S 1.56 -2.75 -1.59", "Mo -4.75 0.91 0.00", "S -3.11 -0.01 1.54", "S -3.17 0.02 -1.59"], "top_of_the_path": ["O 0.35 -0.20 -1.28", "Mo 3.18 -1.83 0.03", "Mo 1.62 0.82 -0.03", "S 3.13 -0.01 1.60", "S 3.23 -0.01 -1.55", "Mo 4.77 0.91 0.05", "Mo -1.66 0.96 -0.40", "S -0.56 0.32 -2.57", "S -1.55 2.61 1.38", "S -1.65 2.93 -1.70", "Mo 0.01 3.64 -0.09", "S 1.53 2.64 1.52", "S 1.61 2.68 -1.59", "Mo 3.17 3.63 0.02", "Mo -1.56 -4.56 0.01", "Mo -3.15 -1.83 -0.09", "S -1.52 -2.65 1.52", "S -1.52 -2.74 -1.59", "Mo 1.60 -4.58 0.05", "Mo 0.10 -1.82 -0.03", "S 1.58 -2.70 1.60", "S 1.63 -2.79 -1.55", "Mo -4.78 0.91 -0.03", "S -3.03 0.04 1.38", "S -3.36 -0.03 -1.70"]}, "notes_on_the_results": {"doubts": ["At the top of the path the guest has pulled one of the sheet's atoms from its place."]}, "run_times": ["r²SCAN+rVV10 relaxations of the perfect sheet's unit in VASP, at eight lattice constants (3 atoms): 1,317 s on 8 vCPUs (AMD EPYC).", "r²SCAN+rVV10 relaxation in VASP, with any trials of other spin states, 11 runs (80 to 81 atoms): 375 to 8,653 s each on 32 vCPUs (AMD EPYC, Intel Xeon).", "a search for resting places and paths, by the learned potential PET-MAD-S 1.6 (81 atoms): 1,238 s on 8 vCPUs (AMD EPYC).", "r²SCAN+rVV10 relaxation of one image across its path, in VASP, 16 runs (81 atoms): 1,808 to 10,395 s each on 16 vCPUs (AMD EPYC, Intel Xeon).", "r²SCAN+rVV10 search for a saddle in VASP, with the guest's vibrations and any trials of other spin states there, 2 runs (81 atoms): 3,659 to 4,461 s each on 32 vCPUs (AMD EPYC, Intel Xeon).", "r²SCAN+rVV10 search for the lowest crossing of two spin states, in VASP (81 atoms): 8,348 s on 32 vCPUs (AMD EPYC).", "single points in VASP, with any trials of other spin states, by r²SCAN+rVV10, rev-vdW-DF2, RPBE+D3(0), 4 runs (80 to 81 atoms): 4,031 to 16,839 s each on 16 vCPUs (AMD EPYC, Intel Xeon).", "single points in VASP, with any trials of other spin states, by r²SCAN+rVV10, HSE06+D3(BJ), 4 runs (80 to 81 atoms): 2,617 to 30,929 s each on 32 vCPUs (AMD EPYC).", "single points in VASP, with any trials of other spin states, by r²SCAN+rVV10 (80 atoms): 4,447 s on 16 vCPUs (Intel Xeon).", "the guest's vibrations by finite differences, in r²SCAN+rVV10, in VASP (81 atoms): 1,066 s on 16 vCPUs (AMD EPYC).", "single points in VASP, with any trials of other spin states, by r²SCAN+rVV10, rev-vdW-DF2, RPBE+D3(0), 2 runs (1 to 2 atoms): 910 to 970 s each on 8 vCPUs (AMD EPYC, Intel Xeon).", "single points in VASP, with any trials of other spin states, by r²SCAN+rVV10, HSE06+D3(BJ), 2 runs (1 to 2 atoms): 461 to 599 s each on 8 vCPUs (AMD EPYC).", "single points in VASP, with any trials of other spin states, by r²SCAN+rVV10 (1 atoms): 135 s on 8 vCPUs (AMD EPYC).", "r²SCAN+rVV10 relaxation in VASP, with any trials of other spin states (2 atoms): 500 s on 8 vCPUs (AMD EPYC)."]}